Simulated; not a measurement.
{"step": "MoO2Br2* → MoO2Br* + Br*", "covered_by": "O*, 7 in the cell, or 6.2 a nm²", "face": "Mo(110)", "about": "Part of a network of reactions for the thermal atomic layer deposition of Mo on itself. The slab was cut from the crystal at rev-vdW-DF2's lattice (a = 3.149 Å), and is 6.7 Å thick, with its lowest 50% of atoms held. In rev-vdW-DF2's tests of this slab with Cl, CO and an adatom, a finer k-mesh than the energies' moved an energy of adsorption by up to 0.03 eV (1.5%), a wider cell (where the site was the same) by 0.02 eV (0.8%), and more held layers by 0.02 eV (0.9%), where the percentages are of those energies' mean size. ", "method": "Plane-wave PAW DFT in our DFT code. rev-vdW-DF2 made the structures and vibrations, from starts that learned potentials proposed, and r²SCAN+rVV10, optB88-vdW and RPBE are single points on those structures. optB88-vdW is close kin to rev-vdW-DF2, so their agreement shows little. RPBE has no dispersion, so it binds large fragments too weakly, to the slab and to each other. A star marks what is adsorbed. Energies are electronic, with no zero-point energy unless they say so. PET-MAD ran with D3 dispersion. The slab is Mo64, with its lowest 32 atoms held, in a cell of 1.12 nm² by 22.5 Å, with a dipole correction. Its k-mesh is 2×2 shifted for structures and 3×3 for energies, which are extrapolated from a Gaussian smearing of 0.2 eV. Each energy had a search for lower electronic states. rev-vdW-DF2's also tested for a magnet, and the other methods have spin only where it found one. In a bond or a structure the slab's atoms are marked (s) and the layer's (l), and z is from the slab's highest atom under the layer alone. Atoms count as bonded within 1.22 times the sum of their covalent radii plus 0.1 Å, and hollows of different stacking aren't told apart. Wavenumbers are with the slab held still, so by the reduced mass the stretch of a bond to one of its atoms is too low, by up to about half where that atom is much the lighter. The layer is held still too, so the stretch of a heavy atom's bond to one of its light atoms can be several times too low. The layer's copies are spectators, and whatever the equation names is added to them. Every structure has that same count, which stay whole on the slab but are arranged anew, and its energy is taken against the layer alone, as its own search arranged it, which needn't be the lowest way. What is added can squeeze the spectators into the rest of a small cell, which can cost more than on a wide face at this coverage. Only a metal atom that is added, bare or in a complex, may bond to spectators, and not if one of its ligands is their like. Any other bond to one counts as another species, and so as another step. Whether such a layer would form, or last at a process's temperature, isn't tested here. Each reactant and product is at its lowest found, in a cell of its own with the whole layer. But MoO2Br2* was sought by landing the free molecule, so a lower form may lie behind a barrier. A path may pass through such a form, and the values still count from the given one.", "the_layer_alone_in_rev-vdW-DF2": {"copies_by_their_bonds": {"O to 3 Mo": 7}}, "search": "The learned potential PET-MAD began 18 scans and 40 guesses with the bonds half made, tried tops in 64 further arrangements of the spectators, and refined the lowest. DFT tried 2 of its lowest paths, and a lower one may exist. Moves between sites, of the spectators too, are taken to be faster than the step.", "known_errors": ["Against 15 barriers of small molecules on Ru, Rh, Ir and NiAl, derived from measurements (three are those of functionals that match molecular beams, one of them RPBE), the mean absolute error was 0.41 eV (46% of the mean size) in rev-vdW-DF2, 0.50 (55%) in r²SCAN+rVV10, 0.35 (39%) in optB88-vdW and 0.16 (18%) in RPBE. On average rev-vdW-DF2 put the 7 from the gas 0.56 eV (77%) too low, the 5 splittings on the surface 0.29 eV (31%) too low and the 3 recombinations 0.28 eV (22%) too high. In rev-vdW-DF2, 29 differences between them of over 0.2 eV (0.87 on average) were 58% off, and 86% had the right sign. So rev-vdW-DF2 missed our pass mark (0.2 eV and 25%, with differences under 50% off and 85% right in sign). RPBE met it. Trends between faces are barely tested. No measured case had a halogen, a precursor or a large ligand, or was on Mo or a silicide.", "In all 26 whole reactions that were checked against tabulated enthalpies (of metal halides, carbonyls and RuO₄), all four methods put the way from the gaseous precursor to the film too far uphill, by a mean 1.6 to 1.9 eV a molecule (47% to 57% of the mean size). Their spread doesn't show this error, and how it's shared among the steps is unknown.", "That check is of clean faces. Among spectators only two values were checked, water's binding among O on Ru and CO's barrier to burning among O on Rh (with 0.44 of a layer, against the measured 0.5), and the mean absolute error was 0.18 eV (20% of the mean size) in rev-vdW-DF2, 0.33 (37%) in r²SCAN+rVV10, 0.18 (21%) in optB88-vdW and 0.27 (30%) in RPBE. These are too few for a pass.", "A lower arrangement may exist. A fragment that is no step's reactant has seldom had such a start.", "Of 161 random states and tops on covered faces, a search twice as long from another seed found one lower by over 0.1 eV for 29 (18%), by 1.12 eV at most, and only a higher one for 25. It found one for 1 of the 2 that had none.", "In 14 random cases with no spin in the narrower cells, VASP's r²SCAN+rVV10 gave the saddles' heights over their two ends within 0.008 eV of this program's on average (1.0% of their mean size), and 0.04 eV at worst."], "outcome": "The top is a saddle that was converged on DFT's forces, with a negative curvature along its mode. DFT relaxations from its two sides gave the structures before and after it. Those could stop at 0.05 eV/Å, so either may be a shelf and no true minimum.", "top_above_the_reactants_eV": {"covered": {"rev-vdW-DF2": 0.35, "r²SCAN+rVV10": 0.37, "optB88-vdW": 0.36, "RPBE": 0.35, "range": "0.02 eV, 6% of their mean size (0.02 eV without RPBE)"}, "clean": {"rev-vdW-DF2": 0.26, "r²SCAN+rVV10": 0.3, "optB88-vdW": 0.25, "RPBE": 0.23}}, "top_above_the_free_molecule_eV": {"covered": {"rev-vdW-DF2": -3.85, "r²SCAN+rVV10": -4.44, "optB88-vdW": -3.71, "RPBE": -1.5, "range": "2.94 eV, 87% of their mean size (0.73 eV without RPBE)", "signs": "agree"}, "clean": {"rev-vdW-DF2": -5.18, "r²SCAN+rVV10": -5.75, "optB88-vdW": -5.12, "RPBE": -3.07}}, "rise_of_the_top_from_the_clean_face_eV": {"rev-vdW-DF2": 1.33, "r²SCAN+rVV10": 1.31, "optB88-vdW": 1.41, "RPBE": 1.56, "range": "0.25 eV, 18% of their mean size (0.10 eV without RPBE)", "signs": "agree"}, "entrance": "PET-MAD pressed the molecule through the layer onto the slab and lifted it off in several ways, and DFT relaxed only the highest point of the lowest one or two, with the height of its centre held and springs that keep its bonds from stretching far, which can raise it. A point whose layer then moved by over 0.8 Å is passed over, so the easiest way in may be lower. It lay 4.5 Å from the slab, and at -0.21 eV against the free molecule in rev-vdW-DF2. So no clear barrier over the gas was seen, but the potential may hide one further in.", "rates": {"about": "By transition-state theory, at kT/h over the highest in free energy of the top and the two sides, with no tunnelling, diffusion or count of equivalent paths. Where two fragments meet, a constant is per site, and is to be multiplied by both coverages. The adsorbate's atoms vibrate harmonically on a rigid slab, with imaginary modes and those under 50 cm⁻¹ raised to that, which understates the entropy of what is loosely bound. They leave out the layer's own vibrations and the entropy of its arrangements. The products apart have no energy here, so no rise to them is counted.", "°C": [200, 300, 400], "forward": {"rev-vdW-DF2_zero_point_change_to_the_top_eV": -0.01, "rev-vdW-DF2_prefactor_over_the_top_at_300_°C_per_s": "2.0e+12", "log10_rate_constant_per_s": {"rev-vdW-DF2": [8.6, 9.3, 9.7], "r²SCAN+rVV10": [8.5, 9.1, 9.6], "optB88-vdW": [8.5, 9.2, 9.6], "RPBE": [8.6, 9.3, 9.7], "range": [0.1, 0.2, 0.1], "range_without_RPBE": [0.1, 0.2, 0.1]}}, "from_the_gas": {"about": "Of an ideal gas that is trapped at every collision, and then either leaves or takes this step, on 15 sites a nm². It assumes a free way to where the path begins, which may be a ready hole in the layer, so the real chance may be orders of magnitude lower.", "collisions_per_site_and_s_at_10_Pa": [4800.0, 4300.0, 4000.0], "log10_chance_per_collision_if_the_way_in_is_free": {"rev-vdW-DF2": [0.0, 0.0, 0.0], "r²SCAN+rVV10": [0.0, 0.0, 0.0], "optB88-vdW": [0.0, 0.0, 0.0], "RPBE": [0.0, 0.0, 0.0], "range": [0.0, 0.0, 0.0], "range_without_RPBE": [0.0, 0.0, 0.0]}}}, "in_rev-vdW-DF2": {"apart": {"MoO2Br2*": "Mo to 4 Mo; Br to 2 Mo (×2); O to 3 Mo (×2)"}, "along_the_path": {"before": {"eV_against_the_top_on_the_structures_mesh": -0.34, "parting_Mo1–Br3_Å": 2.65, "bonded": "Mo to 4 Mo; Br to 2 Mo (×2); O to 3 Mo (×2)"}, "top": {"eV_against_the_top_on_the_structures_mesh": 0.0, "parting_Mo1–Br3_Å": 3.58, "bonded": "Mo to 4 Mo; Br to 2 Mo; Br to 3 Mo; O to 3 Mo (×2)"}, "after": {"eV_against_the_top_on_the_structures_mesh": -0.01, "parting_Mo1–Br3_Å": 3.75, "bonded": "Mo to 4 Mo; Br to 2 Mo; Br to 3 Mo; O to 3 Mo (×2)"}}, "at_the_top": {"bonds_to_the_slab_Å": {"Mo1–Mo(s)": [2.52, 2.54, 2.75, 2.94], "Br2–Mo(s)": [2.82, 2.88], "Br3–Mo(s)": [2.64, 2.7, 3.06], "O4–Mo(s)": [2.08, 2.13, 2.27], "O5–Mo(s)": [2.06, 2.17, 2.17]}, "own_bonds_Å": {"Mo1–Br2": 2.6, "Mo1–O4": 2.06, "Mo1–O5": 2.12}, "bader_charge_e": -2.23, "bader_charges_e": {"Mo1": 0.83, "Br2": -0.47, "Br3": -0.45, "O4": -1.05, "O5": -1.09}, "work_function_eV": {"the_layer_alone": 5.21, "with_it": 4.96}, "wavenumbers_cm-1": "24i 50 86 94 109 116 157 196 220 338 353 379 393 494 512", "to_the_nearest_spectators_Å": ["O4–O(l) 2.83", "O5–O(l) 2.98", "O4–O(l) 3.23"], "structure_Å": "Mo1 0.00 0.00 1.80; Br2 0.22 2.50 2.48; Br3 3.12 -1.68 2.27; O4 -1.98 -0.27 1.33; O5 0.23 -2.04 1.28; Mo(s) -1.86 1.35 -0.04; Mo(s) -0.97 -1.24 -0.19; Mo(s) 0.90 1.46 -0.05; Mo(s) 1.79 -1.15 0.06; Mo(s) -0.11 3.87 -0.02; Mo(s) 2.88 -3.72 0.00; Mo(s) 4.50 -1.05 0.03; Mo(s) -3.63 -1.14 0.03; Mo(s) -0.01 -3.75 -0.04; O(l) -3.17 2.30 1.21; O(l) 1.42 -4.76 1.08; O(l) -3.99 -2.80 1.20"}}, "doubts": ["Some of these results are doubtful; see the notes after them."], "notes_on_the_results": {"doubts": ["On PET-MAD 14 of 56 starts of MoO2Br2* broke up, so it may split where it reaches the slab, as most of those starts put it in a ready hole in the layer. Its state is only the lowest that stayed whole.", "On PET-MAD 97 of 112 starts of MoO2Br2* on the clean face broke up, so it may split as it lands. Its state is only the lowest that stayed whole."]}, "run_times": ["a search for a fragment's layers with the learned potential PET-MAD (89 atoms): 1,288 s on 16 vCPUs (AMD EPYC).", "anneals by molecular dynamics, and relaxations with a learned potential, and not DFT (71 atoms): 128 s on one shared H100.", "relaxations with a learned potential, and not DFT (71 atoms): 1 s on one shared H100.", "rev-vdW-DF2 relaxation of a slab in our DFT code, 5 runs (71 atoms): 40 to 60 s each on 16 vCPUs (AMD EPYC).", "rev-vdW-DF2 single point on a slab in our DFT code, with a search for lower electronic states, 3 runs (71 to 76 atoms): 17 to 302 s each on 16 vCPUs (AMD EPYC).", "a search for a fragment's poses with the learned potential PET-MAD (69 atoms): 492 s on 16 vCPUs (AMD EPYC).", "a search for a step's saddles with the learned potential PET-MAD, 2 runs (69 to 76 atoms): 241 to 780 s each on 16 vCPUs (AMD EPYC, Intel Xeon).", "a search for a fragment's poses among spectators with the learned potential PET-MAD (76 atoms): 382 s on 16 vCPUs (AMD EPYC).", "rev-vdW-DF2 search for a saddle and its ends in our DFT code, with the learned potential PET-MAD choosing the steps (76 atoms): 407 s on 16 vCPUs (AMD EPYC).", "r²SCAN+rVV10 single point on a slab in our DFT code, with a search for lower electronic states, 2 runs (71 to 76 atoms): 104 to 512 s each on 16 vCPUs (AMD EPYC, Intel Xeon).", "optB88-vdW single point on a slab in our DFT code, with a search for lower electronic states, 2 runs (71 to 76 atoms): 49 to 52 s each on 16 vCPUs (AMD EPYC).", "RPBE single point on a slab in our DFT code, with a search for lower electronic states, 2 runs (71 to 76 atoms): 34 to 47 s each on 16 vCPUs (AMD EPYC, Intel Xeon).", "rev-vdW-DF2 force constants of an adsorbate by finite differences in our DFT code (76 atoms): 875 s on 16 vCPUs (Intel Xeon)."]}